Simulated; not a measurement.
{"formula": "FeNi6Pd", "space_group": "P-6m2", "property": "optical response and colour of a metal", "method": {"name": "r²SCAN", "program": "dft", "known_error": "In our tests on 21 metals, its reflectance near 633 nm missed the measured one by 4 percentage points in the median, but by 19 to 28 in copper, TiN and AuAl₂, and in an earlier test by 38 in VN."}, "notes": ["The spectrum is that of independent particles, without local fields or spin–orbit coupling. The free electrons' damping isn't calculated, but taken as 0.1 eV. The transitions between bands are smeared by 0.1 eV, and their lifetimes, which would smooth peaks and dips, are left out.", "A reflectance is a flat surface's at normal incidence, and the colour is that of its mirror reflection in daylight. They and ε are means over polarisations. The film is free-standing and has that mean ε, and the sunlight is AM1.5G. The sphere is far smaller than the wavelength, and a value for a range is a mean over photon energy.", "These are the figures of the magnetic order that is given, and can change much with that order. The plasma energy and colour can be far off if the moments are false.", "The lowest plasmon is taken as the first energy at which ε₁ rises through zero with an ε₂ under 2, or under 5 if that zero is sharp.", "The remaining notes are on the crystal's structure and ground state.", "r²SCAN puts the magnetic metals Cr, Fe and Co too low in energy beside many of their compounds, so one that has been made can seem unstable, most of all where that element is among its competing phases.", "r²SCAN can give a metal moments that are too large, or that the real one lacks, and can choose the wrong order."], "values": {"unscreened_plasma_energy_of_free_electrons_eV": 5.85, "least_unscreened_plasma_energy_over_polarisations_eV": 5.76, "polarisation_of_plasmon_and_onset": "none, as they are those of the mean ε", "lowest_plasmon_eV": null, "interband_onset_eV": null, "reflectance_percent": {"450 nm": 65, "550 nm": 67, "633 nm": 67, "650 nm": 67}, "permittivity_at_633_nm": {"ε1": -12, "ε2": 28}, "interband_ε2": {"0.5 eV": 64, "0.75 eV": 38, "1 eV": 36, "1.25 eV": 34, "1.5 eV": 33, "2 eV": 27, "3 eV": 13, "5 eV": 5.4}, "plasmonic_quality_−ε1/ε2_at_633_nm": 0.42, "colour_CIELAB": {"L*": 86, "a*": -1, "b*": 2, "C*": 2}, "sunlight_absorbed_by_an_opaque_piece_percent": 30, "daylight_through_a_10_nm_film_percent": 17, "width_of_hyperbolic_range_eV": 0.0, "absorption_of_a_small_sphere_in_water_um2_per_um3": {"400 to 700 nm": 13, "700 to 1350 nm": 3.8}, "mean_interband_ε2_from_800_to_2500_nm": 38}, "structure": {"cell": {"a": 5.052, "c": 4.098}, "sites": [["Fe", "1a", 0, 0, 0], ["Ni", "3j", 0.5038, 0.4962, 0], ["Ni", "3k", 0.8304, 0.1696, 0.5], ["Pd", "1d", "1/3", "2/3", 0.5]], "relaxed_in": "r²SCAN", "starting_structure": "a calculated one from the Alexandria database"}, "ground_state": {"method": "r²SCAN", "program": "dft", "energy_above_hull_meV_per_atom": 81, "magnetic_order": "ferromagnetic"}, "notes_on_the_results": {"notes": ["The free electrons' plasma energy is 5.85 eV (5.8 across c and 6.0 along c). The mean ε₁ first rises through zero at 8.50 eV, but with an ε₂ of 2.3 that is too damped to count as a plasmon. With such a loss a zero counts only if its width is under a fifth of its energy, and this one's width is 6.23 eV. The mean ε has no plasmon up to 24 eV.", "The mean ε₂ of the transitions between bands is already over 1 at 0.3 eV, the lowest energy that is looked at, so no onset is given.", "The absorption of a small sphere of it in water has no strong, clear peak between 0.5 and 5 eV, but rises to 96 μm² per μm³ by 5 eV. The sphere's plasmon needs ε₁ near −3.5 and a small ε₂."]}, "run_times": {"this_property": ["r²SCAN single point with independent-particle optics (8 atoms, 1,200 k-points, 149 bands, k·p interpolation between the k-points, spin-polarised): 7.5 min on 4 vCPUs (Intel Xeon)."]}}